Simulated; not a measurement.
{"formula": "HfCo4In", "space_group": "F-43m", "property": "magnetic moments under pressure", "method": {"name": "r²SCAN, from cells of slightly less and more volume with the shape and atoms relaxed, at 0 K", "program": "dft", "known_error": "In our tests of r²SCAN on three strongly magnetic metals, the net moment's fall with pressure was within 12% of the measured one in two of them, but three times too small in YFe₂, and in 29 crystals whose d ln m/d ln V was 1 or more, another meta-GGA found no magnetic order in half, and typically differed by a factor of two in the rest."}, "notes": ["The values leave out spin–orbit coupling.", "The remaining notes are on the crystal's structure and ground state.", "r²SCAN puts the magnetic metals Cr, Fe and Co too low in energy beside many of their compounds, so one that has been made can seem unstable, most of all where that element is among its competing phases.", "r²SCAN can give a metal moments that are too large, or that the real one lacks, and can choose the wrong order."], "caution": "Some of these results are doubtful; see the notes after them.", "values": {"log_moment_slope_with_log_volume": null, "hydrostatic_bulk_modulus_GPa": 137}, "structure": {"cell": {"a": 6.916}, "sites": [["Hf", "4a", 0, 0, 0], ["Co", "16e", 0.6262, 0.6262, 0.6262], ["In", "4c", 0.25, 0.25, 0.25]], "relaxed_in": "r²SCAN", "starting_structure": "a calculated one from the Alexandria database"}, "ground_state": {"method": "r²SCAN", "program": "dft", "energy_above_hull_meV_per_atom": 39, "magnetic_order": "ferromagnetic"}, "notes_on_the_results": {"notes": ["With 2% less and more volume (steps of 0.02 in ln V), and the shape and atoms relaxed, in the same magnetic order, the pressure changes by +2.53 and −2.94 GPa, which is a bulk modulus of 137 GPa.", "The integral of the spin density's size, which is 1.38 μB per atom, changes by −5.94% when squeezed and by +2.75% when stretched. Those make no single slope, as where the spin state changes. The squeezed side alone gives a d ln m/d ln V of 2.97 and the stretched side 1.38, and neither counts as a result.", "Its elastic constants didn't settle whether the structure is mechanically stable, and these results are for it with its symmetry kept."]}, "run_times": {"this_property": ["r²SCAN relaxation in a fixed cell, 3 runs (6 atoms, 10×10×10 k-mesh, spin-polarised): from 5 s (1 step) to 13 s (3 steps) on 16 vCPUs (AMD EPYC), summing to 31 s."]}}